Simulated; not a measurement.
{"formula": "HfCoZnAl", "space_group": "F-43m", "property": "plasma frequency and Fermi velocity", "method": {"name": "r²SCAN", "program": "The DFT code and BoltzTraP2 26.3.1", "known_error": "In our tests on 28 metals, its plasma frequencies missed the measured ones by 13% in the median and were mostly too high, most of all in the magnets Fe and FeSn, at 1.7 and 2.6 times the measured."}, "notes": ["BoltzTraP2 interpolated the bands from 213 irreducible k-points. The sums over the Fermi surface are at 300 K, without spin–orbit coupling, averaged over magnetic domains. The plasma frequency is Drude's, unscreened. All electrons are taken to have one mean free path λ, which isn't calculated. Correlations that make electrons heavier are left out.", "These are the figures of the magnetic order that is given, and can change much with that order.", "The remaining notes are on the crystal's structure and ground state.", "r²SCAN puts the magnetic metals Cr, Fe and Co too low in energy beside many of their compounds, so one that has been made can seem unstable, most of all where that element is among its competing phases.", "r²SCAN can give a metal moments that are too large, or that the real one lacks, and can choose the wrong order."], "caution": "The crystal's structure or ground state is in some doubt; see the notes after the results.", "structure": {"cell": {"a": 6.16}, "sites": [["Hf", "4a", 0, 0, 0], ["Co", "4c", 0.25, 0.25, 0.25], ["Zn", "4d", 0.75, 0.75, 0.75], ["Al", "4b", 0.5, 0.5, 0.5]], "relaxed_in": "r²SCAN", "starting_structure": "a calculated one from the Open Quantum Materials Database"}, "values": {"plasma_frequency_eV": 1.67, "rms_fermi_velocity_1e5_m_per_s": 3.01, "resistivity_times_mean_free_path_1e-16_ohm_m2": 59.5}, "ground_state": {"method": "r²SCAN", "program": "dft", "energy_above_hull_meV_per_atom": 110, "magnetic_order": "antiferromagnetic"}, "notes_on_the_results": {"notes": ["On their own k-mesh, these sums have 0.17 states per eV and atom at the Fermi level.", "The remaining notes are on the crystal's structure and ground state.", "In its magnetic order, a distortion strains the crystal by up to 0.3% and shifts atoms by up to 0.01 Å, which is averaged out in the structure that is given."]}, "run_times": {"this_property": ["r²SCAN single point with band energies, 3 runs (8 atoms, 864 k-points, spin-polarised): from 13 s (bands at 88 k-points) to 34 s (bands at 320 k-points) on 16 vCPUs (AMD EPYC), summing to 69 s.", "BoltzTraP2, band interpolation and Boltzmann transport, 2 runs (8 atoms, 6 bands): 4 s (88 irreducible k-points) and 4 s (213 irreducible k-points) on 4 vCPUs (AMD EPYC).", "Together these used 19 vCPU-minutes."]}}